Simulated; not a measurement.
{"formula": "Ag2PdCr2S6", "space_group": "C2/m", "property": "band gap and magnetic moments under pressure", "method": {"name": "r²SCAN, from cells of slightly less and more volume with the shape and atoms relaxed, at 0 K", "program": "dft", "known_error": "In our tests of r²SCAN on nine mostly stiff crystals without moments, the gap's dE/d ln V was on average 1.0 eV from the measured one and its dE/dP 7 meV per GPa, though a soft crystal's error per GPa can be many times that, and those tests say nothing of a magnet's slopes."}, "notes": ["The remaining notes are on the crystal's structure and ground state.", "r²SCAN can choose the wrong magnetic order, or give one to a crystal that really has none."], "caution": "Some of these results are doubtful; see the notes after them.", "values": {"gap_slope_with_pressure_meV_per_GPa": null, "gap_slope_with_log_volume_eV": null, "least_direct_gap_slope_with_log_volume_eV": null, "log_moment_slope_with_log_volume": 0.11, "hydrostatic_bulk_modulus_GPa": 28.3}, "structure": {"cell": {"a": 6.089, "b": 10.389, "c": 7.16, "beta": 96.99}, "sites": [["Ag", "4g", 0, 0.1507, 0], ["Pd", "2c", 0, 0, 0.5], ["Cr", "4h", 0, 0.3426, 0.5], ["S", "4i", 0.3542, 0, 0.6917], ["S", "8j", 0.1403, 0.1678, 0.3223]], "relaxed_in": "r²SCAN", "starting_structure": "a calculated one from the Alexandria database"}, "ground_state": {"method": "r²SCAN", "program": "dft", "energy_above_hull_meV_per_atom": 52, "band_gap_eV": 1.02, "magnetic_order": "antiferromagnetic"}, "notes_on_the_results": {"notes": ["With 2% less and more volume (steps of 0.02 in ln V), and the shape and atoms relaxed, in the same magnetic order, the pressure changes by +0.47 and −0.66 GPa, which is a bulk modulus of 28.3 GPa. Each 1% of volume changes a by 0.21%, b by 0.19% and c by 0.92%, and the angles too.", "The r²SCAN gap changes by +18 meV when squeezed and by −28 meV when stretched. Those make no single slope. The squeezed side alone gives a dE/d ln V of −0.92 eV and the stretched side −1.42, and neither counts as a result.", "The least direct gap changes by −27 meV when squeezed and by +2 meV when stretched. Those make no single slope. The squeezed side alone gives a dE/d ln V of 1.34 eV and the stretched side 0.10, and neither counts as a result.", "The integral of the spin density's size, which is 0.61 μB per atom, changes by −0.16% when squeezed and by +0.28% when stretched, so d ln m/d ln V is 0.11.", "The remaining notes are on the crystal's structure and ground state.", "Without a U, the gap in r²SCAN of a compound with moments on an open d shell can be several times too narrow."]}, "run_times": {"this_property": ["r²SCAN relaxation in a fixed cell, 9 runs (22 atoms, 96 k-points, spin-polarised): from 34 s (1 step) to 2.2 min (4 steps) on 16 vCPUs (Intel Xeon), summing to 12 min.", "r²SCAN single point with band energies, 3 runs (22 atoms, 96 k-points, bands at 53 k-points, spin-polarised): 43 to 73 s each on 16 vCPUs (Intel Xeon), summing to 2.7 min.", "Together these used 3.9 vCPU-hours."]}}